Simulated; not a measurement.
{"material": "amorphous Al₀.₆Si₀.₄O₁.₇ on GaAs", "family": "amorphous insulators on silicon, germanium and other cubic channels", "design": {"channel": "GaAs", "host": "Al", "guest": "Si", "share": 0.4, "nitrogen": 0}, "what": "one cell of amorphous Al₀.₆Si₀.₄O₁.₇", "formula": "Al26O73Si17", "method": "Quenched from the melt with the learned potential PET-MAD, which also gave the vibrations, and relaxed with its cell in r²SCAN (our DFT code). The gap with vibrations is from one snapshot, so its difference from the gap at rest is noisy. A gap is at Γ. It passes over one filled level for every 20 anions, and up to as many empty ones that are spread over fewer than ten atoms. The optical permittivity is from r²SCAN in VASP.", "check_against_measurements": {"summary": "This method failed its check, against internal photoemission from one group on 12 channels and photoemission from seven groups on silicon. Between channels, a change in the insulator's conduction edge over the channel's valence edge was 0.68 eV off (root mean square), where 0.5 was allowed and predicting no change gives 0.70. A change of insulator was 0.69 eV off for electrons, against 0.64, and 0.87 for holes, against 0.92. Without silica, both were about twice as far off as predicting no change. Against internal photoemission, the conduction edges of insulators other than silica lay 0.5 eV too low on silicon, on average, and 0.5 eV too high on germanium. Barriers for holes were 0.7 eV too high on average, and Al₂O₃'s and HfO₂'s on silicon 0.9 to 2.3 eV too high. Nine of the alloy channels weren't compared, SiGe among them. The channel's gap, which the barrier for electrons subtracts, is unchecked, as are the density, the permittivity and the bonds.", "properties": {}}, "caveats": ["By our own rule, a cell is partly crystallised if its cations' strongest Bragg peak is over half a perfect crystal's. Glassy ones have 0.15 to 0.4 of it, and some lie between.", "The hybrid's gaps of these glasses can miss those of real films by about 2 eV either way. Silica's is 9.9 eV against a measured 8.9 (Afanas'ev and Stesmans, 2000)."], "quench_ps": 13.8, "partly_crystallised": false, "density_g_cm3": 2.255, "optical_permittivity_zz": 2.192, "gap_ev": {"r2scan": 4.991, "hse06": 6.058, "dielectric_dependent_pbe0": 8.932, "dielectric_dependent_pbe0_with_vibrations": 8.395}, "cations": {"Al": {"anions_around": 4.269, "median_bond_angstrom": 1.793}, "Si": {"anions_around": 4.0, "median_bond_angstrom": 1.624}}, "largest_force_left_ev_angstrom": 0.053, "structure_from_learned_potential": {"lattice_angstrom": [[11.989, 0.0, 0.0], [0.0, 11.989, 0.0], [0.0, 0.0, 11.989]], "sites_fractional": [["O", 0.1431, 0.8799, 0.9282], ["Si", 0.7634, 0.6178, 0.627], ["O", 0.7958, 0.6108, 0.0728], ["Al", 0.2091, 0.2452, 0.8846], ["Al", 0.9402, 0.068, 0.0959], ["O", 0.8094, 0.0976, 0.0248], ["O", 0.9768, 0.8784, 0.7871], ["Al", 0.8116, 0.4531, 0.7704], ["Al", 0.4827, 0.4318, 0.4076], ["O", 0.6909, 0.5687, 0.7312], ["O", 0.6237, 0.4501, 0.3612], ["O", 0.9248, 0.9961, 0.2371], ["O", 0.291, 0.3442, 0.8284], ["O", 0.0895, 0.4945, 0.5546], ["Si", 0.579, 0.9806, 0.1074], ["O", 0.0712, 0.1155, 0.1097], ["O", 0.6677, 0.6596, 0.2781], ["Al", 0.7844, 0.9834, 0.9328], ["O", 0.937, 0.9487, 0.9936], ["O", 0.2257, 0.9644, 0.7275], ["O", 0.5146, 0.0762, 0.6505], ["Si", 0.7368, 0.3706, 0.3364], ["O", 0.444, 0.1204, 0.8627], ["Al", 0.2737, 0.8448, 0.6371], ["O", 0.3971, 0.3515, 0.3303], ["O", 0.794, 0.0201, 0.7911], ["Al", 0.1214, 0.1586, 0.4559], ["Al", 0.9131, 0.8613, 0.2939], ["O", 0.0829, 0.5143, 0.9086], ["Si", 0.6007, 0.088, 0.5501], ["O", 0.1637, 0.6492, 0.4186], ["Al", 0.4241, 0.3857, 0.8228], ["Si", 0.0978, 0.7602, 0.4556], ["O", 0.3454, 0.9336, 0.9205], ["O", 0.6467, 0.2178, 0.5598], ["Al", 0.7916, 0.2668, 0.572], ["O", 0.9949, 0.72, 0.5416], ["O", 0.6607, 0.2754, 0.0423], ["O", 0.4096, 0.8625, 0.5981], ["O", 0.0016, 0.1501, 0.3829], ["Si", 0.1989, 0.0976, 0.6946], ["O", 0.872, 0.1885, 0.197], ["Si", 0.8244, 0.0345, 0.6623], ["O", 0.2073, 0.4427, 0.3749], ["Al", 0.6207, 0.8267, 0.8853], ["O", 0.1389, 0.1531, 0.7983], ["Al", 0.0065, 0.6279, 0.8703], ["Al", 0.5918, 0.3339, 0.6392], ["O", 0.8022, 0.7481, 0.6387], ["O", 0.8657, 0.1557, 0.625], ["O", 0.1757, 0.8377, 0.5321], ["O", 0.6516, 0.077, 0.18], ["Si", 0.615, 0.3948, 0.0091], ["Al", 0.7395, 0.1899, 0.1228], ["O", 0.6288, 0.9589, 0.9777], ["O", 0.7343, 0.3583, 0.6798], ["O", 0.0199, 0.6757, 0.7356], ["O", 0.4646, 0.5031, 0.7441], ["O", 0.6806, 0.2608, 0.2767], ["Al", 0.3765, 0.0644, 0.9786], ["Si", 0.5284, 0.8117, 0.6311], ["O", 0.2684, 0.775, 0.7687], ["O", 0.5697, 0.6932, 0.9006], ["O", 0.7872, 0.8465, 0.3794], ["O", 0.5875, 0.8559, 0.7453], ["O", 0.7214, 0.445, 0.9235], ["Si", 0.441, 0.1515, 0.7358], ["O", 0.129, 0.0963, 0.5817], ["O", 0.2688, 0.1679, 0.0003], ["Al", 0.8423, 0.7529, 0.0365], ["Al", 0.7134, 0.5486, 0.1883], ["Al", 0.0064, 0.588, 0.6176], ["O", 0.6153, 0.4828, 0.1096], ["O", 0.9313, 0.3757, 0.8209], ["O", 0.7879, 0.0926, 0.3797], ["O", 0.8855, 0.9266, 0.5977], ["O", 0.8657, 0.5778, 0.872], ["O", 0.2319, 0.2273, 0.4064], ["Al", 0.6564, 0.122, 0.3232], ["Si", 0.012, 0.8692, 0.9137], ["Al", 0.7052, 0.8015, 0.2586], ["Si", 0.1953, 0.5288, 0.4773], ["O", 0.8361, 0.7978, 0.1784], ["O", 0.9789, 0.7416, 0.9675], ["O", 0.4972, 0.279, 0.735], ["Si", 0.8989, 0.1145, 0.3086], ["O", 0.0996, 0.304, 0.9725], ["O", 0.6055, 0.8713, 0.1834], ["O", 0.4804, 0.5808, 0.4397], ["O", 0.8015, 0.4535, 0.2532], ["O", 0.7079, 0.0073, 0.5832], ["O", 0.5071, 0.6753, 0.6531], ["O", 0.8718, 0.5342, 0.6466], ["Al", 0.6194, 0.5985, 0.4045], ["Al", 0.4398, 0.5495, 0.5932], ["Al", 0.754, 0.8619, 0.5295], ["Si", 0.0127, 0.4001, 0.9277], ["O", 0.9207, 0.4295, 0.0296], ["O", 0.4565, 0.0291, 0.0951], ["O", 0.7172, 0.6019, 0.5057], ["O", 0.7677, 0.8246, 0.9329], ["O", 0.301, 0.5398, 0.5588], ["O", 0.3206, 0.1542, 0.6757], ["O", 0.5076, 0.4124, 0.5526], ["Al", 0.9457, 0.801, 0.6679], ["Al", 0.5552, 0.6135, 0.7837], ["O", 0.2167, 0.3015, 0.201], ["O", 0.0353, 0.8201, 0.353], ["Al", 0.1642, 0.2199, 0.0961], ["Si", 0.2506, 0.8835, 0.8456], ["Si", 0.8252, 0.511, 0.9827], ["Si", 0.2633, 0.3295, 0.3234], ["O", 0.504, 0.3975, 0.9402], ["O", 0.8046, 0.338, 0.4474], ["O", 0.5645, 0.0725, 0.4231], ["O", 0.6143, 0.8178, 0.5258]]}, "structure_after_r2scan": {"lattice_angstrom": [[12.155, 0.176, -0.36], [0.176, 12.179, -0.077], [-0.36, -0.077, 11.687]], "sites_fractional": [["O", 0.1463, 0.8748, 0.938], ["Si", 0.7615, 0.6204, 0.6247], ["O", 0.8054, 0.61, 0.0805], ["Al", 0.2146, 0.2541, 0.8793], ["Al", 0.9428, 0.0656, 0.0993], ["O", 0.8109, 0.0911, 0.0225], ["O", 0.9761, 0.8721, 0.794], ["Al", 0.8094, 0.4569, 0.7684], ["Al", 0.4812, 0.4331, 0.3968], ["O", 0.6938, 0.572, 0.7288], ["O", 0.6183, 0.4519, 0.3531], ["O", 0.9263, 0.9998, 0.2445], ["O", 0.2945, 0.35, 0.8269], ["O", 0.093, 0.4958, 0.5618], ["Si", 0.5843, 0.9849, 0.1057], ["O", 0.0711, 0.1139, 0.1026], ["O", 0.6648, 0.6619, 0.2733], ["Al", 0.7861, 0.975, 0.9341], ["O", 0.9403, 0.941, 0.0038], ["O", 0.2245, 0.9639, 0.7344], ["O", 0.5138, 0.0782, 0.6422], ["Si", 0.733, 0.3727, 0.3388], ["O", 0.4456, 0.1199, 0.8595], ["Al", 0.2731, 0.8415, 0.6449], ["O", 0.3904, 0.3515, 0.3261], ["O", 0.7922, 0.013, 0.7922], ["Al", 0.1301, 0.1599, 0.4522], ["Al", 0.9042, 0.8685, 0.3002], ["O", 0.0828, 0.5109, 0.9158], ["Si", 0.5985, 0.0908, 0.5449], ["O", 0.1493, 0.6419, 0.4159], ["Al", 0.4242, 0.3898, 0.8146], ["Si", 0.0884, 0.7525, 0.4593], ["O", 0.3431, 0.9408, 0.9336], ["O", 0.6437, 0.2168, 0.5632], ["Al", 0.7862, 0.2631, 0.5805], ["O", 0.9877, 0.7147, 0.5417], ["O", 0.6736, 0.2789, 0.0326], ["O", 0.402, 0.8601, 0.5979], ["O", 0.0048, 0.162, 0.3848], ["Si", 0.2024, 0.0935, 0.6912], ["O", 0.8738, 0.1896, 0.1968], ["Si", 0.822, 0.03, 0.6635], ["O", 0.2001, 0.4369, 0.3775], ["Al", 0.6235, 0.8241, 0.8868], ["O", 0.1459, 0.1626, 0.7879], ["Al", 0.0066, 0.6254, 0.8783], ["Al", 0.5879, 0.3337, 0.64], ["O", 0.7993, 0.7479, 0.6396], ["O", 0.8605, 0.15, 0.633], ["O", 0.1683, 0.8231, 0.543], ["O", 0.6631, 0.0776, 0.1763], ["Si", 0.6259, 0.3978, 0.0031], ["Al", 0.7437, 0.1861, 0.1163], ["O", 0.6309, 0.9551, 0.9768], ["O", 0.729, 0.3584, 0.6851], ["O", 0.016, 0.6712, 0.7413], ["O", 0.471, 0.504, 0.7388], ["O", 0.6816, 0.264, 0.2732], ["Al", 0.3796, 0.0725, 0.9774], ["Si", 0.524, 0.8109, 0.6267], ["O", 0.2747, 0.7774, 0.7803], ["O", 0.5766, 0.6932, 0.9014], ["O", 0.7814, 0.8502, 0.382], ["O", 0.5861, 0.8549, 0.7444], ["O", 0.7275, 0.4496, 0.9217], ["Si", 0.4412, 0.1514, 0.7294], ["O", 0.1345, 0.0837, 0.571], ["O", 0.2711, 0.1722, 0.9981], ["Al", 0.8477, 0.7496, 0.0405], ["Al", 0.7216, 0.552, 0.1902], ["Al", 0.0025, 0.5847, 0.6189], ["O", 0.6261, 0.4852, 0.106], ["O", 0.9301, 0.3787, 0.8181], ["O", 0.7939, 0.1, 0.3845], ["O", 0.88, 0.9218, 0.5991], ["O", 0.8676, 0.5793, 0.8774], ["O", 0.2383, 0.2268, 0.4103], ["Al", 0.6621, 0.1286, 0.3205], ["Si", 0.0159, 0.8632, 0.9246], ["Al", 0.7018, 0.8008, 0.2576], ["Si", 0.1901, 0.5267, 0.4791], ["O", 0.83, 0.801, 0.1811], ["O", 0.9839, 0.7385, 0.9779], ["O", 0.4901, 0.2786, 0.7267], ["Si", 0.9002, 0.1196, 0.3135], ["O", 0.1034, 0.303, 0.9673], ["O", 0.6021, 0.8767, 0.1839], ["O", 0.474, 0.5804, 0.4276], ["O", 0.8018, 0.4548, 0.2657], ["O", 0.7039, 0.0066, 0.5797], ["O", 0.5076, 0.6756, 0.647], ["O", 0.8692, 0.5346, 0.6441], ["Al", 0.6095, 0.5995, 0.3943], ["Al", 0.4413, 0.5517, 0.5842], ["Al", 0.7447, 0.8609, 0.5315], ["Si", 0.0142, 0.4003, 0.9291], ["O", 0.9285, 0.4282, 0.0341], ["O", 0.4666, 0.0437, 0.0961], ["O", 0.7088, 0.6065, 0.5004], ["O", 0.7706, 0.8209, 0.933], ["O", 0.3019, 0.5429, 0.5566], ["O", 0.3196, 0.1471, 0.6678], ["O", 0.5093, 0.4154, 0.5455], ["Al", 0.9428, 0.7966, 0.6704], ["Al", 0.56, 0.6131, 0.7814], ["O", 0.2083, 0.2975, 0.1994], ["O", 0.0267, 0.8183, 0.3557], ["Al", 0.1616, 0.2145, 0.0892], ["Si", 0.2502, 0.8848, 0.8569], ["Si", 0.8317, 0.5115, 0.9872], ["Si", 0.2596, 0.3273, 0.3245], ["O", 0.512, 0.3994, 0.9331], ["O", 0.7966, 0.3378, 0.4577], ["O", 0.5672, 0.08, 0.411], ["O", 0.6059, 0.8204, 0.522]]}, "run_times": ["r²SCAN and HSE06 on the channel's crystal in our DFT code (8 atoms): 46 s on 16 vCPUs (Intel Xeon).", "melt, quench and vibrations of the glass with PET-MAD, 6 runs (116 atoms): 2,317 to 2,415 s each on 4 vCPUs (AMD EPYC).", "r²SCAN relaxation of the glass in our DFT code, 6 runs (116 atoms): 118 to 211 s each on 16 vCPUs (AMD EPYC, Intel Xeon).", "levels of the glass in our DFT code, once with HSE06 and twice with dielectric-dependent PBE0, 6 runs (116 atoms): 167 to 314 s each on 16 vCPUs (AMD EPYC, Intel Xeon).", "melt and quench of the insulator on the channel with PET-MAD, 10 runs (254 atoms): 567 to 1,715 s each on 16 vCPUs (AMD EPYC, Intel Xeon).", "r²SCAN relaxation of the stack in our DFT code, 10 runs (254 atoms): 261 to 694 s each on 16 vCPUs (Intel Xeon)."]}